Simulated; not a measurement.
{"formula": "ZrRh2In2", "space_group": "P-3m1", "property": "electric field gradients and quadrupole couplings", "method": {"name": "r²SCAN", "program": "dft", "known_error": "In our tests on 74 crystals, 83 quadrupole couplings of various elements lay typically 10% from the measured ones, and within 25% four times in five, though small ones can be far off."}, "notes": ["The gradients are for atoms at rest. Vzz is the tensor's principal value of largest size. A coupling is the size of eQVzz/h, for the isotope's tabulated quadrupole moment Q (Stone, IAEA, INDC(NDS)-0833, 2021).", "Spin–orbit coupling is left out, which can move the gradients at and beside In. In our tests it moved some heavy elements' by next to nothing, and Bi's in Bi₂Se₃ by over half."], "caution": "Some of these results are doubtful; see the notes after them.", "values": {"sites": {"Zr": {"Vzz_1e21_V_per_m2": 13.7, "asymmetry": 0.0, "isotope": "91Zr", "quadrupole_coupling_size_MHz": 58.2, "highest_NQR_line_MHz": 17.5}, "Rh": {"Vzz_1e21_V_per_m2": -0.3, "asymmetry": 0.0}, "In": {"Vzz_1e21_V_per_m2": -11.7, "asymmetry": 0.0, "Vzz_axis": "along c (towards a neighbouring Rh)", "isotope": "115In", "quadrupole_coupling_size_MHz": 219, "highest_NQR_line_MHz": 36.6}}}, "structure": {"cell": {"a": 4.503, "c": 5.548}, "sites": [["Zr", "1a", 0, 0, 0], ["Rh", "2d", "1/3", "2/3", 0.1523], ["In", "2d", "1/3", "2/3", 0.6446]], "relaxed_in": "r²SCAN", "starting_structure": "a calculated one from the Alexandria database"}, "ground_state": {"method": "r²SCAN", "program": "dft", "energy_above_hull_meV_per_atom": 74, "magnetic_order": "none"}, "notes_on_the_results": {"notes": ["By Löwdin's projections, In's p orbital along the axis of Vzz holds 0.82 electrons, and the two across it 0.68 each on average. These counts move charge from anions to cations, so they compare only between sites with like neighbours, and to about 0.03 electron. In our tests an imbalance of under 0.2 electron followed the gradient poorly.", "At Zr and Rh, a coarser mesh of k-points may change the gradient by up to a quarter, or by 0.04 × 10²¹ V/m² where it is small."]}, "run_times": {"this_property": ["r²SCAN single point with electric field gradients (5 atoms, 3,888 k-points): 8 s on 16 vCPUs (AMD EPYC).", "r²SCAN single point with electric field gradients (5 atoms, 2,304 k-points): 12 s on 4 vCPUs (AMD EPYC).", "r²SCAN single point (5 atoms, 972 k-points): 30 s on 4 vCPUs (Intel Xeon).", "Together these used 4.9 vCPU-minutes."]}}